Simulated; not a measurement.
{"step": "CH2OH* → HCHO* + H*", "face": "Rh(100)", "about": "Part of a network of reactions for the thermal atomic layer deposition of Rh on itself. The slab was cut from the crystal at rev-vdW-DF2's lattice (a = 3.811 Å), and is 7.6 Å thick, with its lowest 60% of atoms held. In rev-vdW-DF2 its surface energy is 14% above that of the lowest face that was tried, (111). In rev-vdW-DF2's tests of this slab with Cl, CO and an adatom, a finer k-mesh than the energies' moved an energy of adsorption by up to 0.01 eV (0.6%), a wider cell (where the site was the same) by 0.007 eV (0.4%), and more held layers by 0.02 eV (1.1%), where the percentages are of those energies' mean size.", "method": "Plane-wave PAW DFT in our DFT code. rev-vdW-DF2 made the structures and vibrations, from starts that learned potentials proposed, and r²SCAN+rVV10, optB88-vdW and RPBE are single points on those structures. optB88-vdW is close kin to rev-vdW-DF2, so their agreement shows little, and RPBE has no dispersion, so it binds large fragments too weakly. A star marks what is adsorbed. Each fragment is alone in its cell on a clean face, where a film that grows is crowded and rough. Energies are electronic, with no zero-point energy unless they say so. The slab is Rh80, with its lowest 48 atoms held, in a cell of 1.16 nm² by 22.5 Å, with a dipole correction. Its k-mesh is 2×2 shifted for structures and 3×3 for energies, which are extrapolated from a Gaussian smearing of 0.2 eV. Each energy had a search for lower electronic states. rev-vdW-DF2's also tested for a magnet, and the other methods have spin only where it found one. Wavenumbers are with the slab held still, so by the reduced mass the stretch of a bond to one of its atoms is too low, by up to about half where that atom is much the lighter. Reactants and products are each at their lowest found, and apart, from runs that aren't among those timed here. Atoms count as bonded within 1.22 times the sum of their covalent radii plus 0.1 Å, and hollows of different stacking aren't told apart.", "search": "The learned potential PET-MAD began 18 scans and 40 guesses with the bonds half made, and refined the lowest, which it also tried at 24 other places. Another learned potential climbed from 32 copies of the lowest tops. DFT tried 2 of the lowest paths, and a lower one may exist. Moves between sites and conformers are taken to be faster than the step. One calculator jumped between all these structures, which is the likely cause of any warning on its trajectory's energy.", "known_errors": ["Against 15 barriers of small molecules on Ru, Rh, Ir and NiAl, derived from measurements (three are those of functionals that match molecular beams, one of them RPBE), the mean absolute error was 0.41 eV (46% of the mean size) in rev-vdW-DF2, 0.50 (55%) in r²SCAN+rVV10, 0.35 (39%) in optB88-vdW and 0.16 (18%) in RPBE. On average rev-vdW-DF2 put the 7 from the gas 0.56 eV (77%) too low, the 5 splittings on the surface 0.29 eV (31%) too low and the 3 recombinations 0.28 eV (22%) too high. In rev-vdW-DF2, 29 differences between them of over 0.2 eV (0.87 on average) were 58% off, and 86% had the right sign. So rev-vdW-DF2 missed our pass mark (0.2 eV and 25%, with differences under 50% off and 85% right in sign). RPBE met it. Trends between faces are barely tested. No measured case had a halogen, a precursor or a large ligand, or was on Mo or a silicide.", "A random 162 steps were searched again on PET-MAD alone, about three times as hard and from another seed. In rev-vdW-DF2 its top was over 0.1 eV lower (about 14% of a typical barrier) in 24, and that much higher in 11. Only 10 of the lower ones were converged saddles that lead to the products, and those were at most 0.5 eV lower.", "As a test of the program alone, VASP made r²SCAN+rVV10 single points on the same structures for 1099 steps of smaller fragments without spin. Its barriers differed from our DFT code's by a mean 0.004 eV (0.6% of their mean size), and by at most 0.03."], "outcome": "The top is a saddle that was converged on DFT's forces, with a negative curvature along its mode. DFT relaxations from its two sides gave the structures before and after it. Those could stop at 0.05 eV/Å, so either may be a shelf and no true minimum.", "top_above_the_reactants_eV": {"rev-vdW-DF2": 0.58, "r²SCAN+rVV10": 0.63, "optB88-vdW": 0.61, "RPBE": 0.66, "range": "0.08 eV, 13% of their mean size (0.05 eV without RPBE)"}, "reaction_energy_eV": {"rev-vdW-DF2": -0.49, "r²SCAN+rVV10": -0.64, "optB88-vdW": -0.42, "RPBE": -0.26, "range": "0.38 eV, 84% of their mean size (0.22 eV without RPBE)", "signs": "agree"}, "rates": {"about": "By transition-state theory, at kT/h over the highest in free energy of the top and the two sides, with no tunnelling, diffusion or count of equivalent paths. Where two fragments meet, a constant is per site, and is to be multiplied by both coverages. The adsorbate's atoms vibrate harmonically on a rigid slab, with imaginary modes and those under 50 cm⁻¹ raised to that, which understates the entropy of what is loosely bound.", "°C": [200, 300, 400], "forward": {"rev-vdW-DF2_zero_point_change_to_the_top_eV": -0.22, "rev-vdW-DF2_prefactor_over_the_top_at_300_°C_per_s": "4.1e+12", "log10_rate_constant_per_s": {"rev-vdW-DF2": [8.7, 9.4, 10.0], "r²SCAN+rVV10": [8.2, 9.0, 9.6], "optB88-vdW": [8.3, 9.1, 9.7], "RPBE": [7.9, 8.8, 9.4], "range": [0.8, 0.6, 0.6], "range_without_RPBE": [0.5, 0.4, 0.4]}}, "backward": {"rev-vdW-DF2_zero_point_change_to_the_top_eV": -0.01, "rev-vdW-DF2_prefactor_over_the_top_at_300_°C_per_s": "1.9e+13", "log10_rate_constant_per_s": {"rev-vdW-DF2": [1.9, 3.9, 5.4], "r²SCAN+rVV10": [-0.2, 2.2, 3.9], "optB88-vdW": [2.3, 4.3, 5.7], "RPBE": [3.6, 5.3, 6.6], "range": [3.8, 3.1, 2.7], "range_without_RPBE": [2.5, 2.1, 1.8]}}}, "in_rev-vdW-DF2": {"apart": {"CH2OH*": "C to 1 Rh; O to 1 Rh", "HCHO*": "C to 2 Rh; H to 1 Rh; O to 2 Rh", "H*": "H to 2 Rh"}, "along_the_path": {"before": {"eV_against_the_top_on_the_structures_mesh": -0.57, "parting_O4–H5_Å": 0.98, "bonded": "C to 1 Rh; O to 1 Rh"}, "top": {"eV_against_the_top_on_the_structures_mesh": 0.0, "parting_O4–H5_Å": 1.45, "bonded": "C to 1 Rh; O to 1 Rh; H to 1 Rh"}, "after": {"eV_against_the_top_on_the_structures_mesh": -1.03, "parting_O4–H5_Å": 2.94, "bonded": "C to 2 Rh; H to 1 Rh; O to 2 Rh; H to 2 Rh"}}, "at_the_top": {"bonds_to_the_slab_Å": {"C1–Rh(s)": [2.09], "O4–Rh(s)": [2.11], "H5–Rh(s)": [1.72]}, "own_bonds_Å": {"C1–H2": 1.11, "C1–H3": 1.1, "C1–O4": 1.37}, "bader_charge_e": -0.22, "bader_charges_e": {"C1": 0.43, "H2": 0.04, "H3": 0.05, "O4": -0.93, "H5": 0.18}, "work_function_eV": {"clean": 5.37, "with_it": 5.27}, "d_band_centre_of_the_bonded_atoms_when_clean_eV": -1.69, "largest_move_of_a_slab_atom_Å": 0.09, "wavenumbers_cm-1": "878i 129 162 207 343 464 527 716 874 1011 1111 1130 1378 2865 2948", "structure_Å": "C1 0.00 0.00 2.02; H2 -0.85 -0.58 2.43; H3 0.97 -0.25 2.49; O4 -0.22 1.35 2.03; H5 -1.50 1.57 1.39; Rh(s) 0.24 -0.67 0.06; Rh(s) 0.26 2.03 0.08; Rh(s) -2.44 2.01 0.02"}}, "run_times": ["a search for a fragment's poses with the learned potential PET-MAD (85 atoms): 235 s on 16 vCPUs (AMD EPYC).", "a search for a step's saddles with the learned potential PET-MAD (85 atoms): 675 s on 16 vCPUs (Intel Xeon).", "rev-vdW-DF2 search for a saddle and its ends in our DFT code, with the learned potential PET-MAD choosing the steps (85 atoms): 1,194 s on 16 vCPUs (AMD EPYC).", "rev-vdW-DF2 relaxation of a slab in our DFT code (80 atoms): 67 s on 16 vCPUs (Intel Xeon).", "rev-vdW-DF2 single point on a slab in our DFT code, with a search for lower electronic states, 3 runs (80 to 85 atoms): 26 to 751 s each on 16 vCPUs (AMD EPYC, Intel Xeon).", "r²SCAN+rVV10 single point on a slab in our DFT code, with a search for lower electronic states, 2 runs (80 to 85 atoms): 309 to 569 s each on 16 vCPUs (Intel Xeon).", "optB88-vdW single point on a slab in our DFT code, with a search for lower electronic states, 2 runs (80 to 85 atoms): 98 to 117 s each on 16 vCPUs (Intel Xeon).", "RPBE single point on a slab in our DFT code, with a search for lower electronic states, 2 runs (80 to 85 atoms): 41 s each on 16 vCPUs (AMD EPYC, Intel Xeon).", "searches for saddles and their ends with a learned potential, and not DFT (85 atoms): 21 s on one shared H100.", "rev-vdW-DF2 force constants of an adsorbate by finite differences in our DFT code (85 atoms): 1,080 s on 16 vCPUs (Intel Xeon)."]}